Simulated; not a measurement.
{"formula": "BaCO3", "space_group": "C2/c", "property": "refractive index and optical absorption", "method": {"name": "r²SCAN by independent particles, moved to HSE06's gap, without excitons, local fields, phonons or spin–orbit coupling", "program": "dft", "known_error": "In our tests on 54 crystals with direct gaps over 1.2 eV, it missed the refractive index measured below the gap by 3% on average, while Abbe numbers were about a quarter too high, and absorption near the edge was often only half the measured."}, "notes": ["Local fields, which are strong in a molecule or a molecular ion, would lower the index most along its bonds, and can halve the birefringence, though they hardly changed a carbonate's.", "The onsets share the error of HSE06's gap. In our tests on 19 crystals other than halides to which it gave over 6 eV, HSE06 missed the measured gap, mostly an edge of absorption, by 0.65 eV on average, and was usually too narrow.", "The remaining notes are on the crystal's structure and ground state.", "The gap in r²SCAN is typically 20 to 30% too narrow, by our tests."], "caution": "Some of these results are doubtful; see the notes after them.", "structure": {"cell": {"a": 9.045, "b": 10.415, "c": 7.331, "beta": 112.7}, "sites": [["Ba", "4e", 0, 0.1019, 0.25], ["Ba", "4e", 0, 0.644, 0.25], ["C", "8f", 0.2474, 0.3788, 0.2074], ["O", "8f", 0.1159, 0.1246, 0.6453], ["O", "8f", 0.1697, 0.274, 0.1436], ["O", "8f", 0.1925, 0.4862, 0.1197]], "relaxed_in": "r²SCAN", "starting_structure": "a calculated one from the Alexandria database"}, "values": {"refractive_index_at_long_wavelengths": 1.63, "electronic_permittivity": 2.66, "refractive_index_at_589_nm": 1.64, "refractive_index_at_589_nm_by_polarisation": {"at 28° from c": 1.54, "along b": 1.69, "at 51° from a": 1.7}, "birefringence_at_long_wavelengths": 0.144, "birefringence_at_589_nm": 0.151, "abbe_number": 62, "onset_of_direct_absorption_at_1_per_μm_eV": 7.12, "onset_above_band_gap_eV": 0.78, "onset_of_direct_absorption_at_10_per_μm_eV": 7.86, "direct_absorption_at_589_nm_per_μm": 0, "efficiency_of_an_ideal_solar_cell_0.5_μm_thick_by_direct_absorption_percent": 0.0}, "measured": ["Measured on BaCO3 (Pnma): refractive index 1.6 (pigment).", "Measured on BaCO3 (aragonite type, Pnma): refractive index 1.62 (average over the principal directions).", "Measured on BaCO3 (witherite, Pnma): refractive index 1.6 (powder, pigment, direction-averaged).", "Measured on BaCO3 (witherite, Pnma): size of the birefringence 0.148 (at 589 nm, gamma minus alpha).", "Measured on BaCO3 (witherite, Pnma): size of the birefringence 0.148 (single crystal, at 589 nm)."], "ground_state": {"method": "r²SCAN", "program": "dft", "energy_above_hull_meV_per_atom": 28, "magnetic_order": "none"}, "notes_on_the_results": {"notes": ["Every transition is moved up by 1.22 eV, which makes the least direct gap 6.49 eV, as in HSE06. The band gap in HSE06 is 6.34 eV, and without phonons nothing is absorbed between the two.", "The transition across r²SCAN's least direct gap, at Γ, is forbidden or nearly so: its Kane energy 2|p|²/m is under 0.01 eV. The first transition at that point whose mean Kane energy is 1 eV or more lies 1.22 eV higher.", "Direct absorption that is under 1 per μm, but can still matter in a thick piece, begins at the least direct gap of 6.49 eV.", "Some polarisation reaches 1 per μm at 6.77 eV, but from 6.87 to 7.05 eV none does, and only at 7.52 eV do they all. The first polarisation lies at 50° from c and the last at 30° from c, 80° apart. In between, the strongest absorption falls back to 0.64 per μm, at 7.02 eV.", "Up to 13 eV, the mean ε₂, smoothed by 0.1 eV, has a peak of 3.9 at 9.2 eV.", "A weaker band lies below the main absorption, and the onset at 1 per μm may be either's.", "The remaining notes are on the crystal's structure and ground state.", "The crystal lies 28 meV per atom above another structure of this formula, a measured one (COD 9013804) in space group Pnma."]}, "run_times": {"this_property": ["HSE06 single point with band energies (20 atoms, 18 k-points, bands at 4 k-points): 10 s on 16 vCPUs (AMD EPYC).", "r²SCAN single point with independent-particle optics (20 atoms, 48 k-points, 150 bands, k·p interpolation between the k-points): 83 s on 4 vCPUs (Intel Xeon).", "r²SCAN single point with independent-particle optics (20 atoms, 48 k-points, 1 k-point for the optics, 61 empty bands): 33 s on 4 vCPUs (Intel Xeon).", "Together these used 10 vCPU-minutes."]}}